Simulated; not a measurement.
{"material": "amorphous Ga₄₃Sn₄₂Zn₉Al₆ oxide", "nominal_atomic_percent": {"Al": 2.25, "Ga": 16.14, "O": 62.48, "Sn": 15.76, "Zn": 3.38}, "how_its_cells_were_made": "The learned potential PET-MAD-S 1.6 cooled 6 melts of about 98 atoms (starting temperature 3300 to 3600 K) at 72 to 80 K/ps, with its pressure corrected to DFT's, to 45% of their starting temperature, and then to 300 K in a few ps. VASP, in r²SCAN+rVV10 without spin, then relaxed each glass's atoms and volume at 0 K. Springs kept the hot anions from pairing. So fast a quench leaves more disorder than a real glass has, and the composition may really crystallise or unmix.", "cells": 6, "density": {"method": "The volume that VASP's r²SCAN+rVV10 gave after the learned potential's quench.", "known_error": "It was 4% from the measured density (root mean square) in 45 oxide glasses and dense films.", "g_per_cm3": 5.78}, "thermal_conductivity": {"method": "Calculated by the harmonic theory of Allen and Feldman, in r²SCAN+rVV10 without spin, by our plane-wave PAW DFT code. That relaxed each cell's atoms again at its volume, to 0.003 eV/Å, and found its force constants by perturbation theory, at 500 eV and Γ. They were interpolated to 4×4×4 wavevectors, with the long-ranged forces of the Born charges. A mode's diffusivity sums its couplings to the others by the heat flux, and we gave that sum's delta function a Gaussian's standard deviation of 1.1 to 1.2 meV, which is four spacings of the lower half of the modes. The modes have Bose–Einstein statistics, and the structure is frozen at every temperature. Anharmonicity, the long free paths of sound waves, any electrons' heat and a film's interfaces are left out.", "known_error": "It usually reads low, and it failed its check on films. For about 55 bulk oxide glasses at room temperature, it gave a median 0.8 of the measured value, and 0.65 to 1.1 for eight in ten. About a quarter of those were measured as diffusivities, which we multiplied by our own heat capacities. For 19 oxide and nitride films the median was 0.8 too, but that range was 0.5 to 1.6, and it predicted the changes between one laboratory's films no better than assuming none. In–Zn and In–Ga–Zn oxides read 0.45 to 0.75, and no oxide of Hf or Zr could be checked. Other temperatures are nearly unchecked, and the cold values can be much lower still, as Si₃N₄'s was at 100 K.", "numerical_tests": "In tests on three to fourteen oxide cells each, other k-points, a higher cutoff or HSE06 moved the value at 300 K by under 2%. Twice the atoms moved Al₂O₃'s by 2%, and SiO₂'s by −1 ± 8%. VASP's force constants, with our own sum, agreed within 3% in two cells.", "cautions": ["Some of these results are doubtful; see the notes after them."], "at_300_k_w_per_m_k": 0.819, "its_standard_error_over_the_cells": 0.009, "by_cell_at_300_k_w_per_m_k": {"1": 0.795, "2": 0.844, "3": 0.826, "4": 0.847, "5": 0.802, "6": 0.801}, "thermal_diffusivity_at_300_k_mm2_per_s": 0.327, "by_temperature_w_per_m_k": {"100 K": 0.437, "150 K": 0.588, "200 K": 0.692, "250 K": 0.766, "300 K": 0.819, "400 K": 0.885, "500 K": 0.921, "600 K": 0.943}, "notes_on_the_results": {"cautions": ["In cell 4, some interpolated modes away from Γ are imaginary, and are left out."]}}, "minimum_thermal_conductivity": {"method": "Cahill and Pohl's formula, for comparison, with the speeds of sound from Voigt's averages of VASP's r²SCAN+rVV10 elastic constants. For those a learned potential proposed how the ions follow a strain.", "known_error": "For about 75 oxides and nitrides, the value at 300 K was a median 1.0 times the measured one, and 0.7 to 1.6 for eight in ten. Such cells' Young's moduli average about a fifth under the measured ones, so the speeds are probably a tenth low.", "longitudinal_and_transverse_speeds_km_per_s": [5.37, 2.8], "at_300_k_w_per_m_k": 1.0, "at_high_temperature_w_per_m_k": 1.1}, "thermodynamics": {"method": "Our harmonic sums over the same r²SCAN+rVV10 modes of our DFT code, at constant volume.", "known_error": "They weren't checked against measurements. They leave out anharmonicity, expansion, the glass transition and the configurational entropy.", "heat_capacity_j_per_g_k": {"100 K": 0.178, "150 K": 0.268, "200 K": 0.339, "250 K": 0.393, "300 K": 0.434, "400 K": 0.486, "500 K": 0.516, "600 K": 0.534}, "vibrational_entropy_at_300_k_j_per_k_and_mole_of_atoms": 19.2, "zero_point_energy_mev_per_atom": 70.4}, "vibrations": {"method": "Our sums over the same harmonic r²SCAN+rVV10 modes and Allen–Feldman diffusivities of our DFT code, with the cells pooled. A participation ratio is 1 where all atoms share a mode's energy equally.", "known_error": "They weren't checked against measurements. In four cells of various glasses, VASP's wavenumbers agreed within about 5 cm⁻¹ (root mean square). So small a cell describes the lowest band poorly, and overstates a localised mode's participation ratio.", "columns": ["per cent of the modes", "their mean diffusivity in mm²/s", "per cent of the conductivity at 300 K", "their mean participation ratio at Γ", "per cent of the infrared intensity at Γ, by the Born charges of every cell"], "by_wavenumber_per_cm": {"0 to 50": [1.3, 1.045, 5.5, 0.17, 0.2], "50 to 100": [6.5, 0.534, 14.1, 0.27, 0.8], "100 to 150": [9.8, 0.442, 17.3, 0.32, 1.6], "150 to 200": [9.6, 0.398, 14.8, 0.38, 3.4], "200 to 250": [9.1, 0.342, 11.7, 0.41, 5.4], "250 to 300": [8.6, 0.284, 8.7, 0.4, 7.5], "300 to 350": [7.0, 0.232, 5.5, 0.38, 7.0], "350 to 400": [5.3, 0.178, 3.0, 0.28, 6.4], "400 to 450": [5.2, 0.205, 3.1, 0.24, 10.1], "450 to 500": [5.5, 0.236, 3.5, 0.24, 11.3], "500 to 550": [5.8, 0.234, 3.4, 0.25, 11.8], "550 to 600": [5.6, 0.232, 2.9, 0.25, 11.2], "600 to 650": [5.2, 0.226, 2.4, 0.24, 8.3], "650 to 700": [4.8, 0.217, 1.9, 0.2, 6.1], "700 to 750": [4.6, 0.171, 1.3, 0.17, 4.2], "750 to 800": [3.8, 0.112, 0.6, 0.12, 2.6], "800 to 850": [1.7, 0.055, 0.1, 0.05, 1.3], "850 to 900": [0.5, 0.022, 0.0, 0.02, 0.6], "900 to 950": [0.1, 0.006, 0.0, 0.03, 0.2]}}, "dielectric_response": {"method": "Perturbation theory in r²SCAN+rVV10 by our DFT code, on a shifted 2×2×2 mesh, with the ions' part from the harmonic modes at Γ. One soft mode can dominate that part in a cell, so these are medians over every cell.", "known_error": "These weren't themselves checked against measurements. In 356 oxide cells both constants were a median 2% above those of a method in VASP, whose static constant erred by about 25% against measured oxides. That one was 1.6 to 1.8 times too high for five of nine films with much La or Zr, and only 0.4 to 0.6 of the four highest measured constants, those of Nb₂O₅, SrTa₂O₆, LaLuO₃ and a bismuth borate.", "electronic_dielectric_constant": 3.88, "static_dielectric_constant": 13.1, "mean_born_charges_e": {"Al": 3.0, "Ga": 3.02, "O": -2.02, "Sn": 4.02, "Zn": 2.19}}, "run_times": ["r²SCAN+rVV10 relaxation, perturbation theory with a field and Allen–Feldman sums in our DFT code, 6 runs (96 to 101 atoms): 504 to 698 s each on 16 vCPUs (AMD EPYC)."]}